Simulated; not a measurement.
{"series": "SiH3Cl* → SiH2Cl* + H* on C54-TiSi₂(111)", "what_changes": "the layer that covers the face", "about": "These values are gathered from the members' own records, and the series may have further members that aren't given here. A pair of members is compared in the methods that have both. The methods disagree on it if two put it in opposite orders, each by more than any stated margin, and it's otherwise too close to tell if one is within that margin. Signs are counted likewise. A percentage is null where the mean size is within the margin. Agreement between methods doesn't show that they're right.", "quantities": [{"quantity": "the top above the free molecule, in eV", "methods_and_checks": ["Plane-wave PAW DFT. rev-vdW-DF2 made the structures and vibrations, from starts that learned potentials proposed, and r²SCAN+rVV10, optB88-vdW and RPBE are single points on those structures. optB88-vdW is close kin to rev-vdW-DF2, so their agreement shows little. RPBE has no dispersion, so it binds large fragments too weakly, to the slab and to each other. A star marks what is adsorbed. Energies are electronic, with no zero-point energy unless they say so. PET-MAD ran with D3 dispersion. A covered cell keeps its whole layer, and no barrier to getting through that is counted. Against 15 barriers of small molecules on Ru, Rh, Ir and NiAl, derived from measurements (three are those of functionals that match molecular beams, one of them RPBE), the mean absolute error was 0.41 eV (46% of the mean size) in rev-vdW-DF2, 0.50 (55%) in r²SCAN+rVV10, 0.35 (39%) in optB88-vdW and 0.16 (18%) in RPBE. On average rev-vdW-DF2 put the 7 from the gas 0.56 eV (77%) too low, the 5 splittings on the surface 0.29 eV (31%) too low and the 3 recombinations 0.28 eV (22%) too high. In rev-vdW-DF2, 29 differences between them of over 0.2 eV (0.87 on average) were 58% off, and 86% had the right sign. So rev-vdW-DF2 missed our pass mark (0.2 eV and 25%, with differences under 50% off and 85% right in sign). RPBE met it. Trends between faces are barely tested. No measured case had a halogen, a precursor or a large ligand, or was on Mo or a silicide. That check is of clean faces. Among spectators only two values were checked, water's binding among O on Ru and CO's barrier to burning among O on Rh (with 0.44 of a layer, against the measured 0.5), and the mean absolute error was 0.18 eV (20% of the mean size) in rev-vdW-DF2, 0.33 (37%) in r²SCAN+rVV10, 0.18 (21%) in optB88-vdW and 0.27 (30%) in RPBE. These are too few for a pass."], "members": [{"member": "C6H6*, 3 in the cell, or 1.7 a nm² (C6H6 is benzene, C6H6)", "note": "Its own record lists doubts.", "rev-vdW-DF2": -0.51, "r²SCAN+rVV10": -0.49, "optB88-vdW": -0.5, "RPBE": 0.37}, {"member": "N(CH3)2*, 5 in the cell, or 3.7 a nm²", "note": "On the lowest proposed path DFT found no saddle, and its start relaxed straight to the products. Its own record lists doubts.", "rev-vdW-DF2": -0.2, "r²SCAN+rVV10": -0.24, "optB88-vdW": -0.18, "RPBE": 0.99}, {"member": "CH3CH(CH3)O*, 6 in the cell, or 4.4 a nm²", "note": "Its own record lists doubts. ", "r²SCAN+rVV10": 0.21, "optB88-vdW": 0.32, "RPBE": 1.63}, {"member": "I*, 8 in the cell, or 5.9 a nm²", "note": "Its own record lists doubts. ", "rev-vdW-DF2": 0.2, "r²SCAN+rVV10": 0.16, "optB88-vdW": 0.24, "RPBE": 1.3}, {"member": "Br*, 12 in the cell, or 8.8 a nm²", "note": "Its own record lists doubts. ", "r²SCAN+rVV10": 1.1, "optB88-vdW": 0.93, "RPBE": 2.16}, {"member": "Si*, 12 in the cell, or 8.8 a nm²", "rev-vdW-DF2": 0.62, "r²SCAN+rVV10": 0.61, "optB88-vdW": 0.63, "RPBE": 1.26}, {"member": "CH3*, 14 in the cell, or 10.3 a nm²", "note": "Its own record lists doubts. ", "r²SCAN+rVV10": 1.67, "optB88-vdW": 1.79, "RPBE": 3.17}, {"member": "Cl*, 14 in the cell, or 10.3 a nm²", "note": "Its own record lists doubts. ", "r²SCAN+rVV10": 1.1, "optB88-vdW": 0.97, "RPBE": 2.13}, {"member": "F*, 21 in the cell, or 15.4 a nm²", "note": "Its own record lists doubts. ", "r²SCAN+rVV10": 0.44, "optB88-vdW": 0.67, "RPBE": 1.89}]}]}